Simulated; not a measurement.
{"formula": "IrSbTe", "space_group": "P2_1/c", "property": "relaxed structure and formation energy", "method": {"name": "r²SCAN", "program": "our DFT code", "known_error": "On compounds other than oxides and halides in our tests, it missed measured formation enthalpies by 0.06 eV per atom and volumes by 1.6% on average. Its competing phases and elements may have used any of our builds. Put on one zero, their energies agreed within 0.13 meV per atom in nine of ten, but about one magnetic run in fifty ended in another state."}, "notes": ["A learned potential took the relaxation's first steps, and DFT finished it. No distortion of lower symmetry was looked for, except any that an order of spins or orbitals brings, so the crystal may be unstable against one.", "The hull is built from a list of measured and predicted phases of these elements, in the same method. Most of those were relaxed by a learned potential and then loosely by DFT, which in a few left the potential's cell as it was.", "In our tests the cohesive energies of 22 transition metals missed by 0.4 eV per atom on average, and a compound carries its elements' errors in proportion.", "The formation energy is relative to fcc Ir, rhombohedral Sb and trigonal Te."], "caution": "Some of these results are doubtful; see the notes after them.", "values": {"formation_energy_eV_per_atom": -0.479, "energy_above_hull_meV_per_atom": 0, "cohesive_energy_eV_per_atom": 4.46, "band_gap_eV": 0.09, "gap_is_direct": false, "least_direct_gap_eV": 0.69, "density_g_per_cm3": 10.52, "volume_Å3_per_atom": 23.23, "magnetic_order": "none", "formation_energy_with_spin_orbit_eV_per_atom": -0.462, "band_gap_with_spin_orbit_eV": 0.0, "states_at_fermi_level_with_spin_orbit_per_eV_per_atom": 0.004, "dimensions_of_bonding": 3, "is_polar": false, "nearest_neighbours_Å": {"Ir–Sb": 2.63, "Ir–Te": 2.66}, "neighbours": {"Ir": "3 Sb (1 at 2.63 and 2 at 2.64 Å) and 3 Te (1 at 2.66 and 2 at 2.69 Å)", "Sb": "3 Ir (1 at 2.63 and 2 at 2.64 Å) and 1 Te at 2.87 Å [1 more Te at 3.62 Å]", "Te": "3 Ir (1 at 2.66 and 2 at 2.69 Å) and 1 Sb at 2.87 Å [TeIr₃Sb tetrahedron, angles 99 to 122°]"}, "shortest_distances_of_other_pairs_Å": {"Sb–Sb": 3.36}, "lowest_mixture_of_other_formulas": [{"formula": "IrSb2", "space_group": "P2_1/c", "share_of_atoms": 0.5, "formation_energy_eV_per_atom": -0.434, "structure_is_from": "the Materials Project"}, {"formula": "IrTe2", "space_group": "Pnma", "share_of_atoms": 0.5, "formation_energy_eV_per_atom": -0.346, "structure_is_from": "the Materials Project"}], "energy_above_that_mixture_meV_per_atom": -89}, "measured": ["Measured on IrSbTe (pyrite type, P213): density 11.2 g/cm³ (298 K, ordered, X-ray density)."], "structure": {"cell": {"a": 6.699, "b": 6.44, "c": 6.685, "beta": 104.81}, "sites": [["Ir", "4e", 0.2479, 0.0032, 0.2504], ["Sb", "4e", 0.1359, 0.1335, 0.8637], ["Te", "4e", 0.3557, 0.6291, 0.1454]], "relaxed_in": "r²SCAN", "before_relaxation": {"source": "a calculated one from the Alexandria database", "space_group": "P2_1/c", "cell": {"a": 6.74, "b": 6.476, "c": 6.727, "beta": 104.68}, "sites": [["Ir", "4e", 0.2484, 0.0028, 0.2504], ["Sb", "4e", 0.1355, 0.1343, 0.8641], ["Te", "4e", 0.3562, 0.6293, 0.1447]]}}, "notes_on_the_results": {"notes": ["The values with spin–orbit coupling rest on a further run, with no atom moved. All the others leave it out. In our tests on six compounds, our DFT code and VASP differed by 0.01 eV per atom on average in the coupling's effect on the formation energy. The states at the Fermi level that it has with the coupling are averaged over about 0.1 eV, and the mesh of k-points doesn't resolve so few.", "With a gap as narrow as this crystal's, r²SCAN can put the wrong valley lowest, as it does in Ge.", "Through its 3 Te, Ir shares an edge with 1 Ir, and corners with 4 Ir (Ir–Te–Ir 121 to 122°). That count leaves out Sb.", "The IrTe₂ in the mixture lies 37 meV per atom below a measured form, which is in space group P-3m1 (COD 9009106).", "Another structure of this formula, one built by analogy with a form of IrSbS, in space group Pca2_1, lies 4 meV per atom below the crystal, which counts as a tie, and its volume is about 4% smaller.", "Another structure of this formula, one from the Materials Project in space group P2_13, lies 1 meV per atom above the crystal, which counts as a tie, and its volume is about 4% smaller.", "No moments survive from a start with parallel spins.", "The band gap is indirect, from a point near k = (0.33, 0, −0.33) to the zone-boundary point k = (0.5, 0.5, −0.5). The least direct gap lies at the zone-boundary point k = (0.5, 0.5, −0.5). Here k is in the reciprocal axes of the conventional cell.", "With spin–orbit coupling any gap is at most 0.04 eV.", "Without spin–orbit coupling, a narrow gap in r²SCAN of a compound of Sb, Te, Hg or Tl can be too wide as well as too narrow."]}, "run_times": {"relaxation_and_ground_state": ["The learned potential PET-MAD, first guess at the structure, which DFT may not use (12 atoms): 12 s on 4 vCPUs (Intel Xeon).", "Our DFT code, r²SCAN single point, 3 runs (12 atoms): from 13 s (40 k-points) to 36 s (144 k-points) on 4 vCPUs, summing to 73 s.", "Our DFT code, r²SCAN single point (12 atoms, 192 k-points): 10 s on 16 vCPUs (AMD EPYC).", "Our DFT code, r²SCAN relaxation (12 atoms, 72 k-points, 6 steps): 10 s on 16 vCPUs (Intel Xeon).", "Our DFT code, r²SCAN single point with band energies, 2 runs (12 atoms, 90 k-points): 14 s (bands at 156 k-points) and 14 s (bands at 69 k-points) on 16 vCPUs (AMD EPYC).", "Our DFT code, r²SCAN single point with band energies (12 atoms, 90 k-points, bands at 15 k-points): 18 s on 4 vCPUs (AMD EPYC).", "Our DFT code, r²SCAN+SOC single point with band energies (12 atoms, 40 k-points, bands at 15 k-points): 16 s on 16 vCPUs (AMD EPYC).", "Our DFT code, r²SCAN+SOC single point with density of states (12 atoms, 80 k-points, 640-point k-mesh for the density of states): 8.1 min on 16 vCPUs (Intel Xeon).", "Together these used 2.6 vCPU-hours."]}}